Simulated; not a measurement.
{"formula": "Ag3Sn2Ge3P6", "space_group": "I-43m", "property": "spin–orbit splittings at the band edges", "method": {"name": "r²SCAN with spin–orbit coupling", "program": "dft", "known_error": "In our tests on 11 semiconductors with no atom heavier than tellurium, r²SCAN's split-off energies were typically 5% under the measured ones (in Carrier and Wei, arXiv:cond-mat/0403409), while its gaps are usually too narrow, and its spin splittings have had only one test against measurement (Sakano et al., arXiv:1205.3005)."}, "notes": ["The bands, and so the gap, were made self-consistent with spin–orbit coupling, with no atom moved.", "Coordinates of k are in the reciprocal axes of the conventional cell."], "caution": "The crystal's structure or ground state is in some doubt; see the notes after the results.", "structure": {"cell": {"a": 10.541}, "sites": [["Ag", "12e", 0.1941, 0, 0], ["Sn", "8c", 0.2064, 0.2064, 0.2064], ["Ge", "12d", 0.25, 0.5, 0], ["P", "24g", 0.1253, 0.1253, 0.6341]], "relaxed_in": "r²SCAN", "starting_structure": "a measured one from the Crystallography Open Database"}, "values": {"r²SCAN_gap_without_the_coupling_eV": 0.33, "r²SCAN_gap_with_the_coupling_eV": 0.31, "valence_top_at": "near k = (0.75, 0.21, 0.21)", "conduction_bottom_at": "near k = (0.71, 0, 0)", "valence_spin_splitting_meV": 3, "conduction_spin_splitting_meV": 0}, "ground_state": {"method": "r²SCAN", "program": "dft", "energy_above_hull_meV_per_atom": 0, "magnetic_order": "none"}, "notes_on_the_results": {"notes": ["Without the coupling, neither edge is a threefold level that lies clear of the other bands, so no split-off energy is given.", "Spins at the valence edge: the band's two branches lie 3.1 meV apart. The edge is a valley away from the k-points at which time reversal makes them meet, so it has no linear coefficient. Of such points the band comes nearest to the edge at N, 148 meV lower, near which its branches part by 2αk, with α of 0.14 eV Å across [0 0 1] and next to nothing along it.", "Spins at the conduction edge: the band's two branches lie within 1 meV of each other. The edge lies 0.174 Å⁻¹ from H, where time reversal makes them meet, and 386 meV lower than the band there. That is more than the splitting, so the edge has been moved by something else, and no linear coefficient describes it.", "The remaining notes are on the crystal's structure and ground state.", "The ground state's band edges weren't searched for again with spin–orbit coupling, so its gap with that may be too wide.", "In r²SCAN, a gap as narrow as this crystal's is often half the real one, or less."]}, "run_times": {"this_property": ["r²SCAN+SOC single point with band energies (28 atoms, 3×3×3 k-mesh, with a search for the band edges over many further k-points): 89 s on 16 vCPUs (AMD EPYC)."]}}